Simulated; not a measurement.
{"formula": "TlMnBr2Cl", "space_group": "P4/mmm", "property": "orbital make-up of the electronic states", "method": {"name": "r²SCAN+U+rVV10 (U = 1.7 eV on Mn), with Löwdin's projections of the states", "program": "our DFT code", "known_error": "In our tests on eleven compounds of Cr to Ni, VASP's U, which acts on other orbitals than our DFT code's, gave the d states 1 to 9 points more of the valence edge, in one made the lowest empty state another band's, and moved the d states' centre up by up to 0.4 eV and the anion's p down by up to 0.6 in the five where those were compared, while another choice of orbitals often changes a share by 10 to 60% of itself."}, "notes": ["Our DFT code projects the states on free atoms' orbitals, made orthogonal by Löwdin's method, and our own script averages over energy, so counts and shares are approximate.", "A shell's centre is the mean energy of the middle 80% of its filled states, over all its element's atoms, and its marks are the means around their 10% and 90% points. Its count includes its share of the bonds, so a formally empty shell has one too.", "The U lowers the filled states of the shell that it acts on and raises the empty ones, so these figures depend on its size.", "The shares of the highest filled and the lowest empty state are means over any states that are degenerate with them. Those within 0.3 eV can differ, since a flatter band nearby can outweigh that state.", "The rest of the states lies in shells that aren't named, such as most elements' outer s, or in no orbital, as between the atoms. Most metals' empty p shells aren't projected on, so their neighbours' counts and shares take in part of that weight.", "These states are calculated without spin–orbit coupling, which would split Br 4p and Tl 6p.", "The remaining notes are on the crystal's structure and ground state.", "In our tests on five chlorides and bromides, the gap in r²SCAN with a U was up to 1.5 eV too narrow.", "With spin–orbit coupling a gap in r²SCAN+U+rVV10 is usually too narrow, so it needn't be nearer the real one than the gap without.", "r²SCAN+U+rVV10 can choose the wrong magnetic order, or give one to a crystal that really has none."], "structure": {"cell": {"a": 5.319, "c": 4.907}, "sites": [["Tl", "1a", 0, 0, 0], ["Mn", "1d", 0.5, 0.5, 0.5], ["Br", "2e", 0, 0.5, 0.5], ["Cl", "1c", 0.5, 0.5, 0]], "relaxed_in": "r²SCAN+U+rVV10 (U = 1.7 eV on Mn)", "starting_structure": "a calculated one from the Alexandria database"}, "values": {"filled_shells": {"Tl 6s": {"electrons_per_atom": 2.0, "centre_eV": -3.4, "lower_mark_eV": -4.3, "upper_mark_eV": -0.8}, "Tl 6p": {"electrons_per_atom": 0.7, "centre_eV": null, "lower_mark_eV": null, "upper_mark_eV": -0.9}, "Mn 3d": {"electrons_per_atom": 5.2, "centre_eV": -2.7, "lower_mark_eV": -4.0, "upper_mark_eV": -0.5}, "Br 4p": {"electrons_per_atom": 5.5, "centre_eV": -1.53, "lower_mark_eV": -3.8, "upper_mark_eV": -0.3}, "Cl 3p": {"electrons_per_atom": 5.6, "centre_eV": -2.06, "lower_mark_eV": -4.2, "upper_mark_eV": -0.5}}, "shares_within_0.3_eV_of_the_valence_band_top_percent": {"Br 4p": 54, "Mn 3d": 26, "Cl 3p": 18, "Tl 6p": 1, "the rest": 2}, "shares_within_0.3_eV_of_the_conduction_band_bottom_percent": {"Tl 6p": 85, "Br 4p": 2, "Mn 3d": 2, "the rest": 11}, "shares_of_the_highest_filled_state_percent": {"Br 4p": 72, "Mn 3d": 20, "Cl 3p": 6, "the rest": 1}, "shares_of_the_lowest_empty_state_percent": {"Tl 6p": 88, "Mn 3d": 1, "the rest": 11}}, "ground_state": {"method": "r²SCAN+U+rVV10", "program": "our DFT code", "energy_above_hull_meV_per_atom": 41, "magnetic_order": "antiferromagnetic"}, "notes_on_the_results": {"notes": ["Part of Tl 6p lies far down, among the s bands, which pull its lower mark down to −14.1 eV, and can pull its centre too, which comes out at −3.98 eV, so neither is given as a value.", "Energies are from the valence-band top, and states are counted down to −12 eV, or −17 for Tl 6s, Tl 6p, Br 4p and Cl 3p. A shell may have gaps between its marks, so its centre is a mean and needn't be a level. Weight in a distant band can pull a mark far out, and the centre too."]}, "run_times": {"this_property": ["Our DFT code, r²SCAN+U+rVV10 single point with density of states (10 atoms, 5×5×5 k-mesh, 11×11×11 k-mesh for the density of states, spin-polarised): 26 s on 16 vCPUs (Intel Xeon)."]}}